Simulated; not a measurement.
{"formula": "Tl3WF6", "space_group": "C2/m", "property": "effective masses", "method": {"name": "r²SCAN+U without spin–orbit coupling or phonons, as the bare bands' conductivity masses, averaged over each edge's carriers at 300 K", "program": "The DFT code and BoltzTraP2 26.3.1"}, "notes": ["A carrier's mass is the harmonic mean over directions.", "The distance to the next band is the least at one k-point, among the states within 0.1 eV of the edge.", "A density-of-states mass is that of one band with both spins which would hold as many carriers.", "Spin–orbit coupling on its heavy atoms can change the masses markedly.", "The moments are held in their order, which a real crystal may have lost at 300 K. Another order, even of nearly the same energy, can halve or double a heavy mass.", "These masses can depend strongly on the U, and with the same U two codes differed by a quarter in one of our tests. Real carriers in such a crystal may hop as small polarons, which are left out.", "Coordinates of k are in the reciprocal axes of the conventional cell.", "The remaining notes are on the crystal's structure and ground state.", "The gap in r²SCAN+U may be too narrow, but a U on Mo or W can also open a gap in a crystal that is really a metal.", "The magnetic orders were compared without spin–orbit coupling, which is strong on W, and can change which is lowest.", "r²SCAN+U can choose the wrong magnetic order, or give one to a crystal that really has none."], "caution": "Some of these results are doubtful; see the notes after them.", "structure": {"cell": {"a": 10.854, "b": 6.131, "c": 6.82, "beta": 122.01}, "sites": [["Tl", "2a", 0, 0, 0], ["Tl", "4i", 0.2411, 0, 0.7274], ["W", "2d", 0, 0.5, 0.5], ["F", "4i", 0.295, 0, 0.2008], ["F", "8j", 0.0757, 0.2673, 0.3663]], "relaxed_in": "r²SCAN+U (U = 3 eV on W)", "starting_structure": "a calculated one from the Alexandria database"}, "values": {"electron_mass_mₑ": 0.6, "electron_masses_by_direction_mₑ": {"at 2° from the normal to the bc plane": 0.49, "along b": 0.58, "at 2° from c": 0.8}, "electron_density_of_states_mass_mₑ": 0.96, "effective_density_of_conduction_states_at_300_K_per_cm3": 2.4e+19, "conduction_bottom_at": "near k = (0.75, 0.28, 0.22)", "distance_to_the_next_conduction_band_of_its_spin_eV": 1.0, "distance_to_the_conduction_bottom_of_the_other_spin_eV": 0.08, "hole_mass_mₑ": 5.2, "hole_masses_by_direction_mₑ": {"at 20° from the normal to the ab plane": 2.8, "along b": 8.9, "at 20° from a": 9.0}, "hole_density_of_states_mass_mₑ": 3.4, "effective_density_of_valence_states_at_300_K_per_cm3": 1.6e+20, "valence_top_at": "zone-boundary point k = (1, 0, 0)", "distance_to_the_next_valence_band_of_its_spin_eV": 0.11, "distance_to_the_valence_top_of_the_other_spin_eV": 2.29}, "ground_state": {"method": "r²SCAN+U", "program": "dft", "energy_above_hull_meV_per_atom": 26, "magnetic_order": "ferromagnetic", "kind_of_order_is_decided_in_this_method": false}, "notes_on_the_results": {"notes": ["The remaining notes are on the crystal's structure and ground state.", "The lowest calculated mixture of competing phases rests on the fitted energy of W, with which that metal's compounds are usually off by 0.1 eV for each of its atoms, and seldom by over 0.3. Alloys and other metal-rich compounds of W are left out in r²SCAN+U, and one of them might lower the mixture.", "The magnetic order is undecided, since the lowest states are too close to rank with confidence.", "The gap depends on the order: in r²SCAN+U and on the same k-points, another state, with opposed spins and no net moment, has a gap that is 0.15 eV wider."], "on_the_method": {"known_error": "We have no test on magnets or on bands as narrow as its holes', whose masses depend strongly on the functional and the U, and whose real carriers often hop as small polarons."}}, "run_times": {"this_property": ["r²SCAN+U single point with band energies, 6 runs (10 atoms, 216 k-points, spin-polarised): from 8 s (bands at 1 k-point) to 41 s (bands at 320 k-points) on 16 vCPUs, summing to 2.0 min.", "BoltzTraP2, band interpolation and Boltzmann transport (10 atoms, 5 bands, 594 irreducible k-points): 6 s on 4 vCPUs (Intel Xeon).", "Together these used 33 vCPU-minutes."]}}